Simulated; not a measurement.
{"stack_from_the_bottom_up": "Mo(110) | about 7.5 F atoms per nm² | Cu(111)", "subject": "The electrical resistance and the adhesion of a join that holds foreign atoms, such as an etch, a precursor or the air leaves, as at the floor of a via in a chip's wiring.", "series": ["Mo(110) | about 7.5 F atoms per nm² | another conductor (what changes is that conductor, and with it the match of the lattices)", "Cu(111) | about 7.5 F atoms per nm² | another conductor (what changes is that conductor, and with it the match of the lattices)", "About 7.5 foreign atoms per nm² between Mo(110) and Cu(111) (what changes is their element)"], "method": {"structure": "Plane-wave PAW r²SCAN in our DFT code, at 0 K, with a smooth cutoff centred on 570 eV and no spin–orbit coupling. The slab has 124 atoms and 77 Å², with vacuum beyond it and a dipole correction. Its crystals share one plane lattice, at which each bulk was relaxed along the normal. Each lead's outer planes keep that bulk's spacing, and the upper ones move as one block. The rest was relaxed with 12 k-points in the plane and 0.2 eV of Gaussian smearing, without spin.", "search": "The learned potentials PET-MAD-XS and PET-MAD proposed forms, in 1,890 relaxations and short anneals. Those varied each crystal's translation and twin, the foreign atoms' places, and the number of each lead's atoms at its face (by whole formula units), which come from or go to its bulk. 4 of 4 independent searches ended within 0.01 J/m² of PET-MAD's lowest. r²SCAN relaxed 13 forms, and the lowest that kept both leads' crystals whole is given. The faces, their orientation and the repeat were chosen, and the foreign atoms were kept at the join and from forming a gas's molecules, so their loss wasn't tried.", "resistance": "Landauer transmission at zero bias between two semi-infinite perfect crystals, from plane-wave PAW DFT in our DFT code, in r²SCAN, PBEsol and LAK (the meta-GGA of Lebeda, Aschebrock and Kümmel), all on one structure. The junction's potential comes from a slab of 249 atoms, with about 15 Å or more of each crystal, k-points that span 38 Å or more, a Gaussian smearing of 0.1 eV and no search for lower electronic states. Each crystal's potential comes from a bulk run of its own. The plane waves fade out smoothly around 570 eV in r²SCAN, 510 eV in PBEsol and 570 eV in LAK. The conductance per area, G, is averaged over the electrons' energies at 300 K, with the atoms at rest, and is summed over 58 inequivalent k-points in r²SCAN, on a fixed mesh of 14×8. With G₁ and G₂ the perfect crystals' ballistic conductances, the specific resistance is 1/G − (1/G₁ + 1/G₂)/2, a formula that takes the arriving electrons' directions to be randomised. 1 fΩ m² is 10⁻¹⁵ Ω m².", "adhesion": "The work of separation is the least that was found for a cut at the join, with the foreign atoms free to take any place on either face, so a fast crack may need more. The leads' atoms only relax after each such move, though that can rebuild a face. None comes from or goes to the bulk on parting, so the faces keep any vacancies of the join. The potentials relaxed 756 partings, and r²SCAN their best 6. Those came from two independent searches, whose works agreed within 0.01 J/m². They tried other places for the foreign atoms only in cuts that ran among them or within about a plane of the nearest, though then from any depth, and only relaxed the other cuts. Each half keeps the stack's plane lattice, and was shaken and relaxed by r²SCAN, with no other search for reconstructions. The energies are single points with 22 k-points and 0.15 eV of smearing, extrapolated to none, each with a search for lower electronic states, which tries other magnetic orders in r²SCAN only. PBEsol and RPBE use r²SCAN's structures, scaled evenly to their own mean volume of the two leads."}, "checks_and_errors": {"resistance": "This method missed its lab check. On sharp joins of 27 pairs of elemental metals, the main method differed from the resistances measured in cold, mostly sputtered multilayers by a factor of 1.8 on average, with 16 too high, and several off by over threefold. A magnet counted by a quarter of the sum of its two spins' resistances. Without the 4 pairs that mix most in those samples the mean factor was 1.6. Where two pairs' measurements differ by over 75%, it ordered them rightly 83% of the time. Through a layer of h-BN it was many orders of magnitude under the one measurement, whose transferred sheet may not have been in clean contact. We found no usable measurement for a conducting liner, a residue or a compound's join. As a second code, SIESTA with TBtrans repeated 88 of our smaller junctions in PBEsol, on the same structures and by the same formula. Of those, 53 had a liner or residue, and 81 were drawn at random. It gave no result on 2 more. It hadn't finished 2 more. Our DFT code's whole resistance differed from SIESTA's by a median 1.9%, and by at most 17%.", "adhesion": "Works of adhesion missed our lab check, on 12 similar pairs, nearly all with Cu. Clean cells at 0 K differed from the measurements, most of which were made hot, by 99% of their size on average (10 too high).", "our_tests_of_these_stacks": "In 12 stacks, longer leads with refined k-points moved the resistance by under 4%, but by 9% through graphene. In eight, denser k-points moved the work by under 1%. The structure is far less sure. Nearly tied forms have differed twofold in resistance. In ten such joins a repeat of 1.6 to 2 times the area, with nearly the same amount, changed the resistance by a median 11% and by up to 33%. It changed the work by a median 11% and by up to 43%, except that the weakest join's doubled. Those changes include any misses of the searches. In 12 drawn at random, a search of twice the effort from another seed ended over 0.01 J/m² lower twice and higher twice, by up to 0.09 J/m² (about 4% of a typical work). ", "limits": "A join with foreign atoms is in the lowest form that was found with the conductors' faces free to rearrange, and not as a process would leave it. Leads of one conductor are aligned or twinned, so their clean join has no ordinary grain boundary and little or no resistance, whereas two conductors' has its own. The repeat is too small for wide islands. Semilocal functionals can make an oxide or a halide conduct too well."}, "layers_in_r²SCAN": {"lower Mo": {"crystal": "bcc", "surface_cells": 11, "principal_strains_in_the_plane_percent": [1.7, -1.5], "strain_along_the_normal_percent": 0.0}, "F": {"atoms": {"F": 6}, "atoms_per_nm2": 7.8, "range_of_their_heights_A": 0.11}, "upper Cu": {"crystal": "fcc", "surface_cells": 14, "principal_strains_in_the_plane_percent": [1.5, -1.7], "strain_along_the_normal_percent": 0.0, "least_angle_between_its_closest_rows_and_those_of_the_crystal_below_deg": 4}, "atoms_added_to_the_lower_and_the_upper_lead's_perfect_face": [0, -7]}, "resistance": {"by_method": {"r²SCAN": {"specific_resistance_fOhm_m2": 1.97, "conductance_per_fOhm_m2": 0.3511, "perfect_crystal's_ballistic_conductance_per_fOhm_m2": {"lower Mo": 1.15, "upper Cu": 1.12}, "percent_of_channels_reflected": {"lower Mo": 69.5, "upper Cu": 68.5}, "percent_that_must_reflect_for_want_of_a_channel_at_the_same_wavevector_of_this_cell": {"lower Mo": 8.0, "upper Cu": 5.0}, "change_in_the_resistance_on_every_other_k_point_percent": 0.0}, "PBEsol": {"specific_resistance_fOhm_m2": 1.86, "conductance_per_fOhm_m2": 0.3666, "perfect_crystal's_ballistic_conductance_per_fOhm_m2": {"lower Mo": 1.2, "upper Cu": 1.11}, "percent_of_channels_reflected": {"lower Mo": 69.3, "upper Cu": 67.1}, "percent_that_must_reflect_for_want_of_a_channel_at_the_same_wavevector_of_this_cell": {"lower Mo": 10.0, "upper Cu": 3.0}, "change_in_the_resistance_on_every_other_k_point_percent": 0.0}, "LAK": {"specific_resistance_fOhm_m2": 2.05, "conductance_per_fOhm_m2": 0.3388, "perfect_crystal's_ballistic_conductance_per_fOhm_m2": {"lower Mo": 1.1, "upper Cu": 1.12}, "percent_of_channels_reflected": {"lower Mo": 69.2, "upper Cu": 69.6}, "percent_that_must_reflect_for_want_of_a_channel_at_the_same_wavevector_of_this_cell": {"lower Mo": 5.0, "upper Cu": 7.0}, "change_in_the_resistance_on_every_other_k_point_percent": 0.2}}, "range_across_methods_as_percent_of_their_mean": 9.7, "what_it_adds_to_a_via_of_10_by_10_nm_in_r²SCAN_ohm": 19.7}, "adhesion": {"the weakest cut": {"work_of_separation_J_m2": {"r²SCAN": 1.74, "PBEsol": 1.78, "RPBE": 1.06}, "F_atoms_on_each_half": {"lower": 6, "upper": 0}, "outer_layers_of_each_relaxed_half_ending_at_its_face": {"lower": "11 Mo / 11 Mo / 6 F", "upper": "14 Cu / 14 Cu / 7 Cu"}, "work_functions_of_the_parted_faces_in_r²SCAN_eV": {"lower half": 5.25, "upper half": 4.43}}}, "other_low_forms": [{"r²SCAN_energy_over_the_given_form_J_m2": 0.011, "r²SCAN_specific_resistance_fOhm_m2": 2.02}, {"r²SCAN_energy_over_the_given_form_J_m2": 0.014, "atoms_added_to_the_lower_and_the_upper_lead's_perfect_face": [0, -8], "r²SCAN_specific_resistance_fOhm_m2": 1.94}], "with_copper_for_comparison": {"Cu(111) | about 7.5 F atoms per nm² | Cu(111)": {"specific_resistance_fOhm_m2": {"r²SCAN": 1.11, "PBEsol": 1.05, "LAK": 1.14}, "work_of_separation_J_m2": {"r²SCAN": 1.47, "PBEsol": 1.47, "RPBE": 0.62}, "notes": ["On parting, 1 Cu of the leads moved by over 1 Å (up to 2.7), and the work includes whatever that rebuilding gains."]}}, "bonds_and_charges_in_r²SCAN": {"F": {"its_atoms": {"F": {"atoms": 6, "mean_bader_charge_e": -0.73}}, "their_neighbours": {"F-F": {"shortest_A": 2.42}, "F-Cu": {"shortest_A": 2.21, "within_2.27_A": {"for_each_atom": 0.3, "mean_A": 2.23}}, "F-Mo": {"shortest_A": 2.08, "within_2.42_A": {"for_each_atom": 2.0, "mean_A": 2.13}}}, "the_leads'_atoms_that_it_touches_beyond_that_range": {"Mo": {"atoms": 7, "mean_bader_charge_e": 0.44}, "Cu": {"atoms": 2, "mean_bader_charge_e": 0.03}}}, "the leads' deeper relaxed planes": {"lower Mo": {"Mo": {"atoms": 22, "mean_bader_charge_e": 0.03}}, "upper Cu": {"Cu": {"atoms": 28, "mean_bader_charge_e": 0.02}}}, "net_bader_charge_e_per_nm2": {"F": -5.6}}, "notes": ["From the bottom up, the repeat's layers of atoms around the F are 11 Mo / 11 Mo / 7 Cu + 6 F (over 0.7 Å) / 14 Cu, with 2.2, 1.9 and 2.3 Å between their mean heights. The plane there that the fewest bonds between the leads' atoms cross has 57% as many as in the lower crystal, counting a bond as fading from 2.77 to 3.09 Å."], "structure": {"about": "The relaxed slab. Its first 22 atoms and its next 28 are perfect crystal, which the lower and the upper lead continue.", "cell_A": [[6.7784, 0.0, 0.0], [-0.1807, 11.416, 0.0], [0.0, 0.0, 33.0]], "atoms_A": [["Mo", 1.15, 5.189, 8.729], ["Mo", 3.632, 4.151, 8.729], ["Mo", 6.113, 3.113, 8.729], ["Mo", 1.816, 2.076, 8.729], ["Mo", 4.297, 1.038, 8.729], ["Mo", 0.0, 0.0, 8.729], ["Mo", 2.301, 10.378, 8.729], ["Mo", 4.782, 9.34, 8.729], ["Mo", 0.485, 8.303, 8.729], ["Mo", 2.966, 7.265, 8.729], ["Mo", 5.447, 6.227, 8.729], ["Mo", 1.483, 3.632, 6.5], ["Mo", 3.964, 2.595, 6.5], ["Mo", 6.446, 1.557, 6.5], ["Mo", 2.149, 0.519, 6.5], ["Mo", 4.449, 10.897, 6.5], ["Mo", 0.152, 9.859, 6.5], ["Mo", 2.633, 8.821, 6.5], ["Mo", 5.115, 7.784, 6.5], ["Mo", 0.818, 6.746, 6.5], ["Mo", 3.299, 5.708, 6.5], ["Mo", 5.78, 4.67, 6.5], ["Cu", 1.424, 4.966, 23.739], ["Cu", 3.858, 4.15, 23.739], ["Cu", 6.291, 3.335, 23.739], ["Cu", 1.947, 2.52, 23.739], ["Cu", 4.38, 1.704, 23.739], ["Cu", 0.036, 0.889, 23.739], ["Cu", 2.47, 0.073, 23.739], ["Cu", 4.723, 10.674, 23.739], ["Cu", 0.378, 9.858, 23.739], ["Cu", 2.812, 9.043, 23.739], ["Cu", 5.246, 8.228, 23.739], ["Cu", 0.901, 7.412, 23.739], ["Cu", 3.335, 6.597, 23.739], ["Cu", 5.768, 5.781, 23.739], ["Cu", -0.007, 4.731, 25.804], ["Cu", 2.427, 3.916, 25.804], ["Cu", 4.86, 3.1, 25.804], ["Cu", 0.516, 2.285, 25.804], ["Cu", 2.95, 1.469, 25.804], ["Cu", 5.383, 0.654, 25.804], ["Cu", 0.858, 11.255, 25.804], ["Cu", 3.292, 10.439, 25.804], ["Cu", 5.726, 9.624, 25.804], ["Cu", 1.381, 8.808, 25.804], ["Cu", 3.815, 7.993, 25.804], ["Cu", 6.248, 7.177, 25.804], ["Cu", 1.904, 6.362, 25.804], ["Cu", 4.338, 5.547, 25.804], ["Mo", 0.202, 10.017, 15.461], ["Mo", 2.638, 8.828, 15.373], ["Mo", 5.078, 7.641, 15.43], ["Mo", 0.767, 6.633, 15.399], ["Mo", 3.364, 5.687, 15.397], ["Mo", 5.776, 4.638, 15.317], ["Mo", 1.487, 3.599, 15.307], ["Mo", 3.955, 2.634, 15.314], ["Mo", 6.438, 1.595, 15.325], ["Mo", 2.088, 0.541, 15.418], ["Mo", 4.5, 11.011, 15.428], ["Mo", 0.464, 8.3, 13.274], ["Mo", 2.945, 7.275, 13.231], ["Mo", 5.432, 6.223, 13.167], ["Mo", 1.152, 5.183, 13.177], ["Mo", 3.628, 4.157, 13.159], ["Mo", 6.11, 3.111, 13.134], ["Mo", 1.817, 2.068, 13.163], ["Mo", 4.292, 1.041, 13.186], ["Mo", 0.014, 0.003, 13.181], ["Mo", 2.32, 10.37, 13.242], ["Mo", 4.806, 9.345, 13.278], ["Mo", 0.814, 6.753, 10.97], ["Mo", 3.29, 5.712, 10.948], ["Mo", 5.775, 4.674, 10.941], ["Mo", 1.484, 3.637, 10.936], ["Mo", 3.962, 2.588, 10.937], ["Mo", 6.45, 1.55, 10.944], ["Mo", 2.158, 0.515, 10.952], ["Mo", 4.453, 10.891, 10.974], ["Mo", 0.158, 9.857, 10.985], ["Mo", 2.635, 8.823, 11.0], ["Mo", 5.11, 7.788, 10.983], ["Cu", 3.716, 4.034, 17.506], ["Cu", 6.214, 3.159, 17.475], ["Cu", 1.932, 2.292, 17.507], ["Cu", 0.096, 0.66, 17.678], ["Cu", 4.422, 1.502, 17.604], ["Cu", 1.223, 4.799, 17.592], ["Cu", 5.534, 5.648, 17.665], ["Cu", 4.209, 5.443, 19.652], ["Cu", 6.664, 4.627, 19.634], ["Cu", 2.333, 3.804, 19.588], ["Cu", 4.776, 2.986, 19.593], ["Cu", 0.459, 2.159, 19.603], ["Cu", 2.899, 1.351, 19.625], ["Cu", 5.35, 0.539, 19.677], ["Cu", 0.846, 11.138, 19.703], ["Cu", 3.257, 10.339, 19.64], ["Cu", 5.697, 9.536, 19.631], ["Cu", 1.341, 8.708, 19.636], ["Cu", 3.77, 7.889, 19.609], ["Cu", 6.178, 7.072, 19.664], ["Cu", 1.817, 6.251, 19.647], ["Cu", 2.831, 5.189, 21.695], ["Cu", 5.267, 4.38, 21.689], ["Cu", 0.925, 3.569, 21.672], ["Cu", 3.362, 2.767, 21.677], ["Cu", 5.802, 1.96, 21.691], ["Cu", 1.464, 1.143, 21.701], ["Cu", 3.895, 0.32, 21.691], ["Cu", 6.153, 10.916, 21.707], ["Cu", 1.82, 10.09, 21.697], ["Cu", 4.247, 9.278, 21.666], ["Cu", -0.101, 8.467, 21.676], ["Cu", 2.331, 7.642, 21.668], ["Cu", 4.749, 6.829, 21.689], ["Cu", 0.406, 6.012, 21.701], ["F", 2.169, 6.723, 16.954], ["F", 1.383, 9.244, 17.006], ["F", 3.927, 8.418, 16.989], ["F", 6.411, 7.577, 17.023], ["F", 3.13, 10.993, 17.007], ["F", 5.665, 10.118, 17.065]]}, "run_times": ["r²SCAN relaxation of a bulk crystal, in our DFT code, 2 runs (1 atoms): 5 to 6 s each on 8 vCPUs (AMD EPYC).", "r²SCAN relaxation of the bulk crystals on their common plane lattice, in our DFT code (1 atoms): 76 s on 16 vCPUs (Intel Xeon).", "search for the stack's forms with the learned potentials PET-MAD-XS and PET-MAD, 4 runs (124 atoms): 4,050 to 5,913 s each on 16 vCPUs (AMD EPYC, Intel Xeon).", "r²SCAN relaxation of the stack, in our DFT code, 13 runs (122 to 131 atoms): 1,118 to 4,405 s each on 16 vCPUs (AMD EPYC, Intel Xeon, Intel Xeon 6975P-C).", "r²SCAN single point of a strained bulk crystal, in our DFT code (1 atoms): 84 s on 16 vCPUs (Intel Xeon 6975P-C).", "r²SCAN single point, in our DFT code, 3 runs (123 to 124 atoms): 2,285 to 2,670 s each on 32 vCPUs (AMD EPYC 9755, Intel Xeon).", "search for the weakest cut with the learned potentials PET-MAD-XS and PET-MAD, 2 runs (124 atoms): 249 to 282 s each on 16 vCPUs (Intel Xeon).", "r²SCAN relaxation of one of the parted halves, in our DFT code, 12 runs (56 to 68 atoms): 78 to 508 s each on 16 vCPUs (AMD EPYC, Intel Xeon).", "r²SCAN single point, in our DFT code, 2 runs (61 to 63 atoms): 680 to 1,004 s each on 16 vCPUs (AMD EPYC).", "PBEsol relaxation of a bulk crystal, in our DFT code, 2 runs (1 atoms): 5 to 7 s each on 8 vCPUs (AMD EPYC).", "PBEsol single point, in our DFT code, 2 runs (61 to 63 atoms): 362 to 508 s each on 16 vCPUs (AMD EPYC, Intel Xeon).", "RPBE relaxation of a bulk crystal, in our DFT code, 2 runs (1 atoms): 5 to 7 s each on 8 vCPUs (AMD EPYC).", "RPBE single point, in our DFT code, 2 runs (61 to 63 atoms): 682 to 971 s each on 16 vCPUs (Intel Xeon).", "PBEsol single point, in our DFT code (124 atoms): 837 s on 32 vCPUs (AMD EPYC).", "RPBE single point, in our DFT code (124 atoms): 832 s on 32 vCPUs (AMD EPYC).", "r²SCAN transmission in our DFT code, 3 runs (248 to 249 atoms): 158 to 196 s each on one H100.", "PBEsol transmission in our DFT code (249 atoms): 160 s on one H100.", "LAK transmission in our DFT code (249 atoms): 163 s on one H100."]}